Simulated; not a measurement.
{"formula": "KBiSnS3", "space_group": "P2_1/m", "property": "orbital make-up of the electronic states", "method": {"name": "r²SCAN+rVV10, with Löwdin's projections of the states", "program": "our DFT code", "known_error": "In our tests on 61 crystals, our DFT code and VASP agreed within 0.05 eV on a centre and 1 point on a share nine times in ten, but another choice of orbitals often changes a share by 10 to 60% of itself, and typically moves a centre by 0.1 eV, or by 0.3 for an early metal's d and 0.7 for a metal's p."}, "notes": ["Our DFT code projects the states on free atoms' orbitals, made orthogonal by Löwdin's method, and our own script averages over energy, so counts and shares are approximate.", "A shell's centre is the mean energy of the middle 80% of its filled states, over all its element's atoms, and its marks are the means around their 10% and 90% points. Its count includes its share of the bonds, so a formally empty shell has one too.", "Energies are from the valence-band top, and states are counted down to −17 eV. A shell may have gaps between its marks, so its centre is a mean and needn't be a level. Weight in a distant band can pull a mark far out, and the centre too.", "The shares of the highest filled and the lowest empty state are means over any states that are degenerate with them. Those within 0.3 eV can differ, since a flatter band nearby can outweigh that state.", "The rest of the states lies in shells that aren't named, such as most elements' outer s, or in no orbital, as between the atoms. Most metals' empty p shells aren't projected on, so their neighbours' counts and shares take in part of that weight.", "These states are calculated without spin–orbit coupling, which would split Bi 6p and Sn 5p.", "The remaining notes are on the crystal's structure and ground state.", "Without spin–orbit coupling, the gap in r²SCAN+rVV10 of a compound of Pb, Bi or Po can be far wider than the real one, as it is in PbTe and Bi₂Te₃.", "With spin–orbit coupling a gap in r²SCAN+rVV10 is usually too narrow, so it needn't be nearer the real one than the gap without."], "caution": "The crystal's structure or ground state is in some doubt; see the notes after the results.", "structure": {"cell": {"a": 7.549, "b": 3.987, "c": 11.629, "beta": 106.46}, "sites": [["K", "2e", 0.079, 0.25, 0.18], ["Bi", "2e", 0.5667, 0.25, 0.1509], ["Sn", "2e", 0.3012, 0.25, 0.5435], ["S", "2e", 0.254, 0.25, 0.95], ["S", "2e", 0.5846, 0.25, 0.7362], ["S", "2e", 0.8516, 0.25, 0.3722]], "relaxed_in": "r²SCAN+rVV10", "starting_structure": "a calculated one from the Alexandria database"}, "values": {"filled_shells": {"K 3p": {"electrons_per_atom": 6.0, "centre_eV": -13.52, "lower_mark_eV": -13.7, "upper_mark_eV": -13.1}, "Bi 6s": {"electrons_per_atom": 2.0, "centre_eV": -9.78, "lower_mark_eV": -13.6, "upper_mark_eV": -2.1}, "Bi 6p": {"electrons_per_atom": 2.2, "centre_eV": null, "lower_mark_eV": null, "upper_mark_eV": -2.3}, "Sn 5s": {"electrons_per_atom": 1.8, "centre_eV": -5.24, "lower_mark_eV": -9.3, "upper_mark_eV": -0.6}, "Sn 5p": {"electrons_per_atom": 1.8, "centre_eV": null, "lower_mark_eV": null, "upper_mark_eV": -0.7}, "S 3p": {"electrons_per_atom": 4.8, "centre_eV": -2.24, "lower_mark_eV": -4.8, "upper_mark_eV": -0.6}}, "shares_within_0.3_eV_of_the_valence_band_top_percent": {"S 3p": 74, "Sn 5s": 9, "Bi 6s": 8, "Sn 5p": 6, "Bi 6p": 1, "the rest": 2}, "shares_within_0.3_eV_of_the_conduction_band_bottom_percent": {"Sn 5p": 33, "Bi 6p": 30, "S 3p": 10, "Sn 5s": 6, "the rest": 21}, "shares_of_the_highest_filled_state_percent": {"S 3p": 78, "Bi 6s": 9, "Sn 5s": 9, "Sn 5p": 1, "the rest": 2}, "shares_of_the_lowest_empty_state_percent": {"Sn 5p": 35, "Bi 6p": 33, "S 3p": 4, "Sn 5s": 3, "the rest": 25}}, "ground_state": {"method": "r²SCAN+rVV10", "program": "our DFT code", "energy_above_hull_meV_per_atom": 43, "magnetic_order": "none"}, "notes_on_the_results": {"notes": ["Part of Bi 6p lies far down, among the s bands, which pull its lower mark down to −12.4 eV, and can pull its centre too, which comes out at −4.40 eV, so neither is given as a value.", "Part of Sn 5p lies far down, among the s bands, which pull its lower mark down to −11.9 eV, and can pull its centre too, which comes out at −3.42 eV, so neither is given as a value.", "The highest energy at which K 3p holds most of the states is −13.19 eV, with no empty range between that and the next filled states.", "The remaining notes are on the crystal's structure and ground state.", "The crystal's relaxation moved far from the starting structure."]}, "run_times": {"this_property": ["Our DFT code, r²SCAN+rVV10 single point with density of states (12 atoms, 84 k-points, 560-point k-mesh for the density of states): 40 s on 16 vCPUs (Intel Xeon)."]}}